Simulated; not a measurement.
{"formula": "Bi5Ga2O12", "space_group": "C2/m", "property": "Bader charges", "method": {"name": "r²SCAN, with Bader's analysis of the density", "program": "our DFT code", "known_error": "In our tests on over 100 crystals, our DFT code's and VASP's mean charges of an element differed by 0.01 e in the median, and by about 0.3 e at most, in perchlorates, where our DFT code's match a calculation with all the electrons."}, "notes": ["Sites are numbered by element in the order of the structure's list, and are given only where an element's atoms differ by 0.05 e or more.", "A Bader charge is not an oxidation state: in a salt it's usually smaller, and in an alloy it also counts how the atoms share the space.", "Our own script averages the atoms' charges, and gives any maximum of the density on a bond between two like atoms of a non-metal or metalloid to those atoms.", "Electrons between the atoms, as in an electride, count as an atom's unless the density has a maximum there.", "The values leave out spin–orbit coupling.", "The remaining notes are on the crystal's structure and ground state.", "Without a U, r²SCAN can turn an insulating oxide or halide with moments into a metal.", "r²SCAN can give a metal moments that are too large, or that the real one lacks, and can choose the wrong order."], "caution": "The crystal's structure or ground state is in some doubt; see the notes after the results.", "structure": {"cell": {"a": 12.502, "b": 6.081, "c": 7.065, "beta": 107.21}, "sites": [["Bi", "2a", 0, 0, 0], ["Bi", "4i", 0.3152, 0, 0.6605], ["Bi", "4i", 0.3177, 0, 0.1504], ["Ga", "4h", 0, 0.2355, 0.5], ["O", "4i", -0.0005, 0, 0.3105], ["O", "4i", 0.5002, 0, 0.6862], ["O", "8j", 0.1309, 0.235, 0.0679], ["O", "8j", 0.1636, 0.2719, 0.5862]], "relaxed_in": "r²SCAN", "starting_structure": "a calculated one from the Alexandria database"}, "values": {"mean_charges_e": {"Bi": 2.14, "Ga": 1.99, "O": -1.22}, "charges_of_unlike_sites_e": {"Bi1": 2.57, "Bi2": 2.08, "Bi3": 1.99, "O1": -1.26, "O2": -1.28, "O3": -1.17, "O4": -1.23}, "mean_basin_volumes_Å3": {"Bi": 16.3, "Ga": 7.1, "O": 13.4}}, "ground_state": {"method": "r²SCAN", "program": "our DFT code", "energy_above_hull_meV_per_atom": 61, "magnetic_order": "ferromagnetic", "kind_of_order_is_decided_in_this_method": false}, "notes_on_the_results": {"notes": ["The remaining notes are on the crystal's structure and ground state.", "The magnetic order is undecided, since the lowest states are too close to rank with confidence.", "By the formula's charges, its Bi has a partly filled s shell, so in the real crystal those ions may split into two valences, and have no moments. In our tests the lowest forms of BaBiO₃, SrBiO₃ and BiO₂ had two Bi sites and no moments."]}, "run_times": {"this_property": ["Our DFT code, r²SCAN single point with Bader charges (19 atoms, 336 k-points, spin-polarised): 51 s on 16 vCPUs (AMD EPYC)."]}}